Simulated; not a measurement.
{"series": "The ions of Ru(O)X3, in the gas", "what_changes": "the ligand X", "about": "These values are gathered from the members' own records, and the series may have further members that aren't given here. A pair of members is compared in the methods that have both. The methods disagree on it if two put it in opposite orders, each by more than any stated margin, and it's otherwise too close to tell if one is within that margin. Signs are counted likewise. A percentage is null where the mean size is within the margin. Agreement between methods doesn't show that they're right.", "quantities": [{"quantity": "the vertical ionisation energy, in eV", "methods_and_checks": ["Single points in PySCF, in a triple-zeta basis with diffuse functions (quadruple zeta for CCSD(T)), on ωB97X-D3(BJ) structures, with a shared spin–orbit shift and, unless the value is vertical, zero-point energy. A member may never have been made. The check that follows covers only the members that are marked as within it. On 24 measured vertical ionisation energies of transition metals' compounds (d⁰ and d¹⁰ halides and oxides, metallocenes and two carbonyls), ωB97M-V is off by a mean of 0.22 eV (2.3%), which passes the limit of 5% that was set beforehand, as do its trends."], "members": [{"member": "RuOF3 (X = F)", "note": "CCSD(T) is unsure, since its triples move it by 0.61 eV for this value.", "ωB97M-V": 11.5, "PBE0-D3(BJ)": 11.2, "r²SCAN-D4": 10.65, "B2GP-PLYP-D3(BJ)": 11.06, "CCSD(T)": 11.17}, {"member": "RuOCl3 (X = Cl)", "ωB97M-V": 10.21, "PBE0-D3(BJ)": 9.87, "r²SCAN-D4": 9.48, "B2GP-PLYP-D3(BJ)": 9.7, "CCSD(T)": 9.9}, {"member": "RuOBr3 (X = Br)", "ωB97M-V": 9.72, "PBE0-D3(BJ)": 9.34, "r²SCAN-D4": 8.99, "B2GP-PLYP-D3(BJ)": 9.17, "CCSD(T)": 9.39}], "agreement": {"margin": 0.05, "all methods": {"on_each_member's_sign": {"agree": 3, "disagree": 0}, "on_each_pair's_order": {"agree": 3, "disagree": 0}}, "PBE0-D3(BJ) against ωB97M-V": {"on_each_member's_sign": {"agree": 3, "disagree": 0}, "on_each_pair's_order": {"agree": 3, "disagree": 0}, "mean_difference": -0.34, "mean_absolute_difference_as_percent_of_the_mean_size": 3.2, "mean_absolute_difference_in_changes_between_members_as_percent_of_their_mean_size": 4.5}, "r²SCAN-D4 against ωB97M-V": {"on_each_member's_sign": {"agree": 3, "disagree": 0}, "on_each_pair's_order": {"agree": 3, "disagree": 0}, "mean_difference": -0.77, "mean_absolute_difference_as_percent_of_the_mean_size": 7.3, "mean_absolute_difference_in_changes_between_members_as_percent_of_their_mean_size": 6.7}, "B2GP-PLYP-D3(BJ) against ωB97M-V": {"on_each_member's_sign": {"agree": 3, "disagree": 0}, "on_each_pair's_order": {"agree": 3, "disagree": 0}, "mean_difference": -0.5, "mean_absolute_difference_as_percent_of_the_mean_size": 4.8, "mean_absolute_difference_in_changes_between_members_as_percent_of_their_mean_size": 6.2}, "CCSD(T) against ωB97M-V": {"on_each_member's_sign": {"agree": 3, "disagree": 0}, "on_each_pair's_order": {"agree": 3, "disagree": 0}, "mean_difference": -0.323, "mean_absolute_difference_as_percent_of_the_mean_size": 3.1, "mean_absolute_difference_in_changes_between_members_as_percent_of_their_mean_size": 1.1}}}, {"quantity": "the adiabatic ionisation energy, in eV", "methods_and_checks": ["Single points in PySCF, in a triple-zeta basis with diffuse functions (quadruple zeta for CCSD(T)), on ωB97X-D3(BJ) structures, with a shared spin–orbit shift and, unless the value is vertical, zero-point energy. A member may never have been made. Each ion has the lowest form that any start reached. Other isomers weren't searched for, and may lie lower. The check that follows covers only the members that are marked as within it. On 23 measured adiabatic ionisation energies of transition metals' compounds (small oxides, carbonyls, Cp compounds and three monofluorides), ωB97M-V is off by a mean of 0.22 eV (2.9%), which passes the limit of 5% that was set beforehand, as do its trends."], "members": [{"member": "RuOF3 (X = F)", "ωB97M-V": 11.15, "PBE0-D3(BJ)": 10.86, "r²SCAN-D4": 10.45, "B2GP-PLYP-D3(BJ)": 10.79, "CCSD(T)": 10.94}, {"member": "RuOCl3 (X = Cl)", "ωB97M-V": 10.01, "PBE0-D3(BJ)": 9.67, "r²SCAN-D4": 9.33, "B2GP-PLYP-D3(BJ)": 9.56, "CCSD(T)": 9.76}, {"member": "RuOBr3 (X = Br)", "ωB97M-V": 9.54, "PBE0-D3(BJ)": 9.17, "r²SCAN-D4": 8.85, "B2GP-PLYP-D3(BJ)": 9.01, "CCSD(T)": 9.26}], "agreement": {"margin": 0.05, "all methods": {"on_each_member's_sign": {"agree": 3, "disagree": 0}, "on_each_pair's_order": {"agree": 3, "disagree": 0}}, "PBE0-D3(BJ) against ωB97M-V": {"on_each_member's_sign": {"agree": 3, "disagree": 0}, "on_each_pair's_order": {"agree": 3, "disagree": 0}, "mean_difference": -0.333, "mean_absolute_difference_as_percent_of_the_mean_size": 3.3, "mean_absolute_difference_in_changes_between_members_as_percent_of_their_mean_size": 5.0}, "r²SCAN-D4 against ωB97M-V": {"on_each_member's_sign": {"agree": 3, "disagree": 0}, "on_each_pair's_order": {"agree": 3, "disagree": 0}, "mean_difference": -0.69, "mean_absolute_difference_as_percent_of_the_mean_size": 6.7, "mean_absolute_difference_in_changes_between_members_as_percent_of_their_mean_size": 1.2}, "B2GP-PLYP-D3(BJ) against ωB97M-V": {"on_each_member's_sign": {"agree": 3, "disagree": 0}, "on_each_pair's_order": {"agree": 3, "disagree": 0}, "mean_difference": -0.447, "mean_absolute_difference_as_percent_of_the_mean_size": 4.4, "mean_absolute_difference_in_changes_between_members_as_percent_of_their_mean_size": 10.6}, "CCSD(T) against ωB97M-V": {"on_each_member's_sign": {"agree": 3, "disagree": 0}, "on_each_pair's_order": {"agree": 3, "disagree": 0}, "mean_difference": -0.247, "mean_absolute_difference_as_percent_of_the_mean_size": 2.4, "mean_absolute_difference_in_changes_between_members_as_percent_of_their_mean_size": 4.3}}}, {"quantity": "the adiabatic electron affinity, in eV", "methods_and_checks": ["Single points in PySCF, in a triple-zeta basis with diffuse functions (quadruple zeta for CCSD(T)), on ωB97X-D3(BJ) structures, with a shared spin–orbit shift and, unless the value is vertical, zero-point energy. A member may never have been made. Each ion has the lowest form that any start reached. Other isomers weren't searched for, and may lie lower. The check that follows covers only the members that are marked as within it. On 36 measured adiabatic electron affinities of transition metals' compounds (mostly oxides and carbonyls, with only two halides), ωB97M-V is off by a mean of 0.20 eV (9.8%), which passes the limit of 12% that was set beforehand, as do its trends."], "members": [{"member": "RuOF3 (X = F)", "note": "The methods disagree on the spin of RuOF3⁻: the triplet is lower in r²SCAN-D4, by up to 0.15 eV. The relaxed RuOF3⁻ is taken as the singlet in every method. The methods disagree on the spin of RuOF3⁻: the quintet is lower in r²SCAN-D4, by up to 0.05 eV. The relaxed RuOF3⁻ is taken as the singlet in every method.", "ωB97M-V": 3.7, "PBE0-D3(BJ)": 3.36, "r²SCAN-D4": 3.0, "B2GP-PLYP-D3(BJ)": 3.39, "CCSD(T)": 3.57}, {"member": "RuOCl3 (X = Cl)", "ωB97M-V": 4.09, "PBE0-D3(BJ)": 3.73, "r²SCAN-D4": 3.44, "B2GP-PLYP-D3(BJ)": 3.7, "CCSD(T)": 3.91}, {"member": "RuOBr3 (X = Br)", "ωB97M-V": 4.07, "PBE0-D3(BJ)": 3.71, "r²SCAN-D4": 3.42, "B2GP-PLYP-D3(BJ)": 3.63, "CCSD(T)": 3.88}], "agreement": {"margin": 0.05, "all methods": {"on_each_member's_sign": {"agree": 3, "disagree": 0}, "on_each_pair's_order": {"agree": 2, "disagree": 0, "too_close_to_tell": 1}}, "PBE0-D3(BJ) against ωB97M-V": {"on_each_member's_sign": {"agree": 3, "disagree": 0}, "on_each_pair's_order": {"agree": 2, "disagree": 0, "too_close_to_tell": 1}, "mean_difference": -0.353, "mean_absolute_difference_as_percent_of_the_mean_size": 8.9, "mean_absolute_difference_in_changes_between_members_as_percent_of_their_mean_size": 5.1}, "r²SCAN-D4 against ωB97M-V": {"on_each_member's_sign": {"agree": 3, "disagree": 0}, "on_each_pair's_order": {"agree": 2, "disagree": 0, "too_close_to_tell": 1}, "mean_difference": -0.667, "mean_absolute_difference_as_percent_of_the_mean_size": 16.9, "mean_absolute_difference_in_changes_between_members_as_percent_of_their_mean_size": 12.8}, "B2GP-PLYP-D3(BJ) against ωB97M-V": {"on_each_member's_sign": {"agree": 3, "disagree": 0}, "on_each_pair's_order": {"agree": 2, "disagree": 0, "too_close_to_tell": 1}, "mean_difference": -0.38, "mean_absolute_difference_as_percent_of_the_mean_size": 9.6, "mean_absolute_difference_in_changes_between_members_as_percent_of_their_mean_size": 33.3}, "CCSD(T) against ωB97M-V": {"on_each_member's_sign": {"agree": 3, "disagree": 0}, "on_each_pair's_order": {"agree": 2, "disagree": 0, "too_close_to_tell": 1}, "mean_difference": -0.167, "mean_absolute_difference_as_percent_of_the_mean_size": 4.2, "mean_absolute_difference_in_changes_between_members_as_percent_of_their_mean_size": 15.4}}}, {"quantity": "the peak of the total cross section for ionisation by electrons, in Å²", "methods_and_checks": ["The binary-encounter-Bethe (BEB) model, on PySCF's Hartree–Fock orbitals with its threshold moved to DFT's ionisation energy, or on G₀W₀'s levels from ωB97X-D3(BJ). Both have core potentials beyond Ne. On 1 measured peak cross section of a transition metal's compound, BEB on Hartree–Fock's levels is off by 0.30 Å² (2.0%), but that is too few to judge."], "members": [{"member": "RuOF3 (X = F)", "BEB on Hartree–Fock's levels": 7.58, "BEB on G₀W₀'s levels": 9.56}, {"member": "RuOCl3 (X = Cl)", "BEB on Hartree–Fock's levels": 13.7, "BEB on G₀W₀'s levels": 16.3}, {"member": "RuOBr3 (X = Br)", "BEB on Hartree–Fock's levels": 16.1, "BEB on G₀W₀'s levels": 18.9}], "agreement": {"BEB on G₀W₀'s levels against BEB on Hartree–Fock's levels": {"on_each_member's_sign": {"agree": 3, "disagree": 0}, "on_each_pair's_order": {"agree": 3, "disagree": 0}, "mean_difference": 2.46, "mean_absolute_difference_as_percent_of_the_mean_size": 19.7, "mean_absolute_difference_in_changes_between_members_as_percent_of_their_mean_size": 9.6}}}, {"quantity": "the mean static electronic polarisability, in Å³", "methods_and_checks": ["ωB97M-V without its VV10 term, in PySCF, with all electrons in x2c-TZVPPall and diffuse functions. The polarisability is the electronic part alone, from the dipole in small static fields. The check that follows covers only the members that are marked as within it. On 16 measured polarisabilities (of hydrides, halides, three metallocenes and OsO4), ωB97M-V is off by a mean of 0.31 Å³ (3.6%), which passes the limit of 6% that was set beforehand, as do its trends."], "members": [{"member": "RuOF3 (X = F)", "ωB97M-V": 6.15}, {"member": "RuOCl3 (X = Cl)", "ωB97M-V": 13.1}, {"member": "RuOBr3 (X = Br)", "ωB97M-V": 16.8}]}]}